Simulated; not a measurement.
{"formula": "Rb4ZnSb2", "space_group": "R-3m", "property": "refractive index and optical absorption", "method": {"name": "r²SCAN+rVV10 by independent particles, moved to HSE06's gap, without excitons, local fields, phonons or spin–orbit coupling", "program": "dft", "known_error": "In our tests on 54 crystals with direct gaps over 1.2 eV, it missed the refractive index measured below the gap by 3% on average, while Abbe numbers were about a quarter too high, and absorption near the edge was often only half the measured."}, "notes": ["If p, d or f levels of Sb form a band edge, spin–orbit coupling mixes them, which can brighten a weak or forbidden transition, though not one that parity forbids, and can shrink the spread between polarisations.", "The onsets share the error of HSE06's gap. In our tests on 150 semiconductors to which it gave 1 to 4 eV, HSE06 missed the measured gap by 0.3 eV on average, and was up to about 1 eV too narrow in ionic ones.", "The remaining notes are on the crystal's structure and ground state.", "Without spin–orbit coupling, a narrow gap in r²SCAN+rVV10 of a compound of Sb, Te, Hg or Tl can be too wide as well as too narrow."], "caution": "Some of these results are doubtful; see the notes after them.", "structure": {"cell": {"a": 6.184, "c": 29.403}, "sites": [["Rb", "6c", 0, 0, 0.2081], ["Rb", "6c", 0, 0, 0.3755], ["Zn", "3a", 0, 0, 0], ["Sb", "6c", 0, 0, 0.0839]], "relaxed_in": "r²SCAN+rVV10", "starting_structure": "a calculated one, made by putting other elements into a structure from the Materials Project or the Crystallography Open Database and relaxing it with the learned potential PET-OMat"}, "values": {"refractive_index_at_long_wavelengths": 2.32, "electronic_permittivity": 5.37, "refractive_index_at_589_nm": 2.93, "refractive_index_at_589_nm_by_polarisation": {"across c": 2.58, "along c": 3.52}, "birefringence_at_long_wavelengths": 0.52, "birefringence_at_589_nm": 0.938, "abbe_number": null, "onset_of_direct_absorption_at_1_per_μm_eV": 2.11, "onset_above_band_gap_eV": 0.68, "onset_of_direct_absorption_at_10_per_μm_eV": 2.48, "direct_absorption_at_589_nm_per_μm": 0.84, "efficiency_of_an_ideal_solar_cell_0.5_μm_thick_by_direct_absorption_percent": 14.8}, "ground_state": {"method": "r²SCAN+rVV10", "program": "dft", "energy_above_hull_meV_per_atom": 8, "magnetic_order": "none"}, "notes_on_the_results": {"notes": ["Every transition is moved up by 0.28 eV, which makes the least direct gap 1.51 eV, as in HSE06. The band gap in HSE06 is 1.44 eV, and without phonons nothing is absorbed between the two.", "The transition across r²SCAN+rVV10's least direct gap, at Γ, is forbidden or nearly so: its Kane energy 2|p|²/m is under 0.01 eV. The first transition at that point whose mean Kane energy is 1 eV or more lies 0.60 eV higher.", "Direct absorption that is under 1 per μm, but can still matter in a thick piece, begins at the least direct gap of 1.51 eV.", "Some polarisation reaches 1 per μm at 2.10 eV, and at 2.24 eV all of them do, a spread of 0.14 eV. By axis, it is first reached at 2.10 eV across c and 2.24 eV along c.", "Up to 9 eV, the mean ε₂, smoothed by 0.1 eV, has peaks of 11 at 3.0 eV, 7.9 at 4.1 eV, 4.7 at 5.3 eV and 1.9 at 7.1 eV.", "Light of 589 nm lies above the direct gap, so the index there is the real part of a complex one, which we haven't tested and which can change fast with the wavelength. The mean index rises by 1.0037 from 656 to 486 nm, for an Abbe number of 1.9, which doesn't count, since the crystal absorbs at or near those wavelengths.", "Sunlight (AM1.5G) offers 31.4 mA/cm² above the band gap of 1.44 eV, of which a film 500 nm thick on a mirror, with no reflection at its front, absorbs 14.3 by direct transitions. With only the radiative loss of a perfect absorber with that gap, a film's efficiency would be 14.8%.", "Spin–orbit coupling, which is left out, narrows the least direct gap by 0.17 eV, and may move the onsets by as much. The absorption at 589 nm could then be much stronger.", "The remaining notes are on the crystal's structure and ground state.", "The crystal lies 8 meV per atom above another structure of this formula, one from our own calculations in space group C222_1."]}, "run_times": {"this_property": ["HSE06 single point with band energies (7 atoms, 49 k-points, bands at 3 k-points): 16 s on 16 vCPUs (AMD EPYC).", "r²SCAN+rVV10 single point with independent-particle optics (7 atoms, 64 k-points, 93 bands, k·p interpolation between the k-points): 33 s on 4 vCPUs (Intel Xeon).", "r²SCAN+rVV10 single point with independent-particle optics (7 atoms, 64 k-points, 1 k-point for the optics, 14 empty bands): 25 s on 4 vCPUs (Intel Xeon).", "Together these used 8.1 vCPU-minutes."]}}